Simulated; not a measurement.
{"formula": "AgGaTe2", "space_group": "I-42d", "property": "relaxed structure and ground state", "method": {"name": "OFR2", "program": "VASP 6.6.1", "in_general": "The crystal is relaxed with density functional theory in VASP, a plane-wave PAW code, using OFR2, a meta-GGA functional that takes the density's Laplacian in place of the orbitals' kinetic energy, with spin. DFT starts from a learned potential's guess (PET-MAD or PET-OMat) where that lies near the starting structure, and from the starting structure too where the guess goes far. A few collinear magnetic orders are tried wherever a moment survives, and the relaxation keeps the starting symmetry unless such an order lowers it. All this is at 0 K, for perfectly ordered crystals, without zero-point energy, spin–orbit coupling, a Hubbard U or long-range dispersion forces. VASP gives the energies, forces and stresses, and our own optimiser moves the atoms and the cell, with the stress corrected for the finite cutoff. In our tests 14 of 17 magnets with up to four atoms gave a result, for 4 to 38 core-hours each, and most larger ones hadn't after three hours on 16 CPUs. Its stress missed its energy's slope by enough to move the volumes of elemental H, Mn and Fe by 4 to 5%, and its forces on Zr were noisy by up to 0.08 eV/Å. Two elements that it doesn't take here converged in it to energies that seem too low by over 0.1 eV per atom, and a compound could do the same.", "caveats": ["Spin–orbit coupling, which is left out, may narrow or close this gap. In our tests on 257 tellurides, pooled over methods from PBE and r²SCAN to hybrids and G₀W₀, it took 0.2 eV off the gap in the median, and up to 0.6.", "In our tests this functional took one or more elements, which it isn't run on, to energies that seem too low by over 0.1 eV per atom. A compound could do the same."]}, "structure": {"cell": {"a": 6.295, "c": 12.063}, "sites": [["Ag", "4a", 0, 0, 0], ["Ga", "4b", 0, 0, 0.5], ["Te", "8d", 0.2662, 0.25, 0.125]], "relaxed_in": "OFR2", "starting_structure": "a measured one from the Crystallography Open Database", "before_relaxation": {"space_group": "I-42d", "cell": {"a": 6.288, "c": 11.94}, "sites": [["Ag", "4a", 0, 0, 0], ["Ga", "4b", 0, 0, 0.5], ["Te", "8d", 0.26, 0.25, 0.125]]}}, "values": {"volume_Å3_per_atom": 29.87, "density_g_per_cm3": 6.01, "formation_energy_eV_per_atom": -0.284, "band_gap_eV": 0.52, "least_direct_gap_eV": 0.52, "magnetic_order": "none"}, "measured": ["Measured at an unlisted temperature: a = 6.288 Å and c = 11.940 Å (Hahn et al., Zeitschrift für anorganische und allgemeine Chemie, 1953; COD 1509354). The relaxed volume is 1.3% larger. In the measured cell, the relaxed fractional coordinates put every atom within 0.04 Å of its measured place."], "notes_on_the_results": {"notes": ["Relaxed AgGaTe₂: space group I-42d, 8 atoms in the primitive cell, 29.87 Å³ per atom, 6.01 g/cm³", "Neighbours: Ag has 4 Te at 2.75 Å [AgTe₄ tetrahedron]. Ga has 4 Te at 2.63 Å [GaTe₄ tetrahedron]. Te has 2 Ga at 2.63 Å and 2 Ag at 2.75 Å.", "Formation energy: −0.284 eV per atom, from fcc Ag (space group Fm-3m), α-Ga (space group Cmce) and trigonal Te (space group P3_121).", "Magnetism: no moments survive from a start with parallel spins.", "Band gap (OFR2): 0.52 eV, direct, at Γ. Spin–orbit coupling, which is left out, may narrow or close this gap. In our tests on 257 tellurides, pooled over methods from PBE and r²SCAN to hybrids and G₀W₀, it took 0.2 eV off the gap in the median, and up to 0.6."]}, "run_times": {"this_calculation": ["VASP, OFR2 single point, 3 runs (8 atoms): from 2.2 min (3×3×3 k-mesh, spin-polarised, light settings) to 5.8 min (128 k-points) on 4 vCPUs, summing to 12 min.", "The learned potential PET-OMat, finite-difference Hessian to precondition DFT's relaxation (8 atoms): 7 s on 4 vCPUs (Intel Xeon).", "VASP, OFR2 relaxation (8 atoms, 36 k-points, 3 steps): 2.2 min on 16 vCPUs (Intel Xeon).", "VASP, OFR2 single point with band energies (8 atoms, 5×5×5 k-mesh, bands at 64 k-points): 2.4 min on 16 vCPUs (AMD EPYC).", "Together these used 2.0 vCPU-hours."]}}